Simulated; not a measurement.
{"formula": "K2Zn(H2P2O7)2·2H2O", "space_group": "P-1", "property": "point defect", "of": {"defect": "interstitial H"}, "method": {"name": "HSE06 supercell at one k-point, with the atoms held where r²SCAN left them after a search in PBEsol, and corrected for its size", "program": "VASP 6.6.1, with our DFT code for the band gap and the permittivities, and pydefect 0.10.1 for the correction", "known_error": "Hydrogen's levels were 0.09 eV from measured ones on average in eight semiconductors, though in wide gaps it came out deep where a shallow state is also seen."}, "notes": ["Only its likeliest places were calculated, so a lower one may have been missed. Only the nearest neighbours are listed, so longer bonds may be left out.", "The remaining notes are on the crystal's structure and ground state.", "The gap in r²SCAN is typically 20 to 30% too narrow, by our tests."], "caution": "Some of these results are doubtful; see the notes after them.", "structure": {"cell": {"a": 6.835, "b": 7.364, "c": 7.549, "alpha": 80.39, "beta": 72.46, "gamma": 82.96}, "sites": [["K", "2i", 0.3898, 0.7611, 0.2008], ["Zn", "1a", 0, 0, 0], ["H", "2i", 0.113, 0.3133, 0.7837], ["H", "2i", 0.1278, 0.1747, 0.642], ["H", "2i", 0.2508, 0.4529, 0.0315], ["H", "2i", 0.4477, 0.2259, 0.4266], ["P", "2i", 0.179, 0.2232, 0.2539], ["P", "2i", 0.2502, 0.6873, 0.7409], ["O", "2i", 0.0487, 0.2084, 0.7657], ["O", "2i", 0.0626, 0.7345, 0.6484], ["O", "2i", 0.2079, 0.1046, 0.1027], ["O", "2i", 0.2432, 0.8242, 0.8697], ["O", "2i", 0.2417, 0.488, 0.8317], ["O", "2i", 0.2661, 0.1433, 0.413], ["O", "2i", 0.2671, 0.4153, 0.1639], ["O", "2i", 0.4343, 0.7099, 0.5591]], "relaxed_in": "r²SCAN", "starting_structure": "a measured one from the Crystallography Open Database"}, "values": {"host_band_gap_eV": 7.13, "stable_charges": [1, -1], "transition_levels": [{"charges": "+1/-1", "above_valence_band_eV": 4.25, "below_conduction_band_eV": 2.88}]}, "ground_state": {"method": "r²SCAN", "program": "our DFT code", "energy_above_hull_meV_per_atom": 0, "magnetic_order": "none"}, "notes_on_the_results": {"notes": ["Charges from +1 to −1 were calculated, in a supercell of 93 atoms whose images lie 9.6 Å apart. There, at one mean-value k-point, away from Γ, VASP relaxed about 19 defect structures with PBEsol, and then, with r²SCAN, the best at each charge that the defect held. A relaxation stops, often at its first step in the second functional, once it is predicted to gain under 4 meV more in the first or 8 meV in the second, and that gain is counted. One that runs out of steps may have up to 50 meV left. The size correction (after Kumagai and Oba) uses a static permittivity of 5.1 to 6.6 by axis.", "VASP then ran HSE06 on three of the defect's structures and on the perfect cell, with the atoms held. Those are the states that were stable in r²SCAN or might become so, and the hybrid hasn't tested any other charge. The valence-band top is the perfect cell's highest level, moved by r²SCAN's step from its k-point to the true top, and the gap of 7.1 eV is HSE06's by our DFT code.", "As the Fermi level rises through the gap, the defect's charge goes from +1 to −1. (+1/−1) lies 4.25 eV above the valence-band top and 2.88 eV below the conduction-band bottom. It takes more than one electron at once (negative U), and there the charge 0 lies 1.28 eV higher.", "Counting from the valence-band top, the study from r²SCAN's energies, in the same gap, has (+1/−1) at 4.07 eV.", "At a charge of +1, it has 1 O at 0.98 Å. At a charge of −1, it has 1 H at 0.76 Å, and one H atom has moved 2.0 Å towards it.", "Where this defect's charge is −1, an atom has left its site, or a carrier lies some way off, so the defect has no clear centre. The size correction's point charge is then put at whichever of several places, among the defect's parts, makes the correction largest. One point charge describes so extended a defect only roughly, so that energy and its levels are less sure.", "HSE06 often makes so wide a gap too narrow, by a few tenths of an eV or, in the widest, by over 2 eV, so levels may lie further from one edge or both than is given, and one just inside the true gap may be missed.", "At −1 the search also started from H₂, which this H may form by taking one of the host's protons. Where that left a charge with several likely forms, r²SCAN relaxed each, and chose among them. A lower form that none of the starts leads to isn't ruled out."]}, "run_times": {"this_property": ["Our DFT code, r²SCAN single point (31 atoms, 36 k-points): 9 s on 16 vCPUs (AMD EPYC).", "Our DFT code, HSE06 single point with band energies (31 atoms, 3×3×3 k-mesh, bands at 1 k-point): 2.9 min on 16 vCPUs (AMD EPYC).", "Our DFT code, r²SCAN single point with band energies (31 atoms, 60 k-points, bands at 4 k-points): 11 s on 16 vCPUs (AMD EPYC).", "Our DFT code, r²SCAN DFPT Γ-point phonons, permittivity and Born charges with their ground state (31 atoms, 36 k-points, further k-points of its own for the field's response): 97 s on 16 vCPUs (AMD EPYC).", "pydefect, finite-size charge corrections, 22 runs: 2 to 4 s each on 4 vCPUs (AMD EPYC), summing to 62 s.", "Its runs, timed or not, include those on the perfect crystal, and the semilocal search for the defect's structures."]}}